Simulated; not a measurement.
{"formula": "Rb2MoBr2F4", "space_group": "I4/mmm", "property": "magnetocrystalline anisotropy and orbital moments", "method": {"name": "r²SCAN with spin–orbit coupling, in the projected form, by second variation, and then self-consistently", "program": "dft", "known_error": "Our tests hardly cover such a crystal, and so don't give its error. r²SCAN has no unique form for spins that can tilt. On 60 random magnets with small cells, in the DFT code but with older PAW data and coarser k-meshes, the spin–orbit part in its multicollinear form, which we trust less, differed from the projected form's by a median of 21%, and had the other sign for 6."}, "notes": ["These values belong to the calculated collinear order, which may well not be the real one, and another order would have others.", "With 4d and 5d ions we have set three insulators against measurements, whose sizes are uncertain by a factor of two or three. For SrRu₂O₆ and NaOsO₃ r²SCAN gave the measured easy axis, but a smaller size, by up to about five times, or fifteen with canting left out. For (NH₄)₂ReF₆, with rubidium standing in for its ammonium, it gave about twice the size that a powder's susceptibility suggests, and the other sign.", "The anisotropy is for 0 K, and includes the dipolar energy. We haven't tested the orbital moments against measurements.", "The remaining notes are on the crystal's structure and ground state.", "r²SCAN+U+rVV10 can choose the wrong magnetic order, or give one to a crystal that really has none."], "caution": "Some of these results are doubtful; see the notes after them.", "values": {"anisotropy_constant_MJ_per_m3": -2.01, "anisotropy_energy_meV_per_magnetic_atom": -2.9, "easy_plane_at_right_angles_to": "c", "direction_is_clear_of_the_known_error": null, "spin_magnetisation_T": 0.1, "orbital_moments_μB": {"spins along c": {"Mo": -0.005, "Br": 0.002}, "spins along a": {"Mo": -0.085, "Br": 0.002}}}, "structure": {"cell": {"a": 7.057, "c": 9.147}, "sites": [["Rb", "4d", 0, 0.5, 0.25], ["Mo", "2a", 0, 0, 0], ["Br", "4e", 0, 0, 0.2854], ["F", "8i", 0.2744, 0, 0]], "relaxed_in": "r²SCAN+U+rVV10 (U = 2.7 eV on Mo)", "starting_structure": "a calculated one, made by putting other elements into a structure from the Materials Project or the Crystallography Open Database and relaxing it with the learned potential PET-OMat"}, "ground_state": {"method": "r²SCAN+U+rVV10", "program": "dft", "energy_above_hull_meV_per_atom": 0, "magnetic_order": "ferromagnetic", "kind_of_order_is_decided_in_this_method": false}, "notes_on_the_results": {"notes": ["These values may be far off, even in sign, since it is an insulator whose Mo has 2 of one spin's d orbitals, and none of the other's, over 80% full.", "Spin–orbit coupling is added to the collinear state by second variation, and then self-consistently. In r²SCAN the spin moments within atomic spheres are Mo 1.03, F 0.03 μB. This calculation leaves out the U, so its moments and gap differ from the ground state's. Without spin–orbit coupling, and on a rough k-mesh, the gap is about 1.2 eV. With the coupling, the narrowest in the self-consistent runs is 1.07 eV.", "The spins come out lying in the plane at right angles to c. Along c they cost 2.86 meV per magnetic atom more, so K = −2.01 MJ/m³.", "In meV per magnetic atom, the energy along a less that along c is made of −2.89 from spin–orbit coupling in second variation, +0.03 from making it self-consistent and −0.01 from the dipolar fields between the atoms (without a sample's shape). Half the change in each element's spin–orbit energy is Rb +0.00, Mo −2.41, Br −0.34, F −0.03. That splits what two elements cause together equally between them, and would add up to the first part if second order were exact.", "Orbital moments are means over a site's atoms, projected on orthogonalised (Löwdin) atomic orbitals, in second variation, and positive where parallel to the atom's spin.", "The anisotropy field 2|K|/M would be 49.5 T, but no field, magnetic hardness or energy product is given as a value where μ₀M is under 0.2 T.", "The dipolar part is summed over the spin density of the run without spin–orbit coupling. It leaves out each atom's field on itself, taking an atom to be all the points that lie nearest to it. With touching spheres as the atoms, it would be +0.00 meV per magnetic atom, in place of −0.01.", "In its projected form, r²SCAN sees the spin density only along the direction that is being tested, so a tilt of the spins away from that direction has no exchange field.", "The finest k-mesh has 600 points, with a smearing of 0.05 eV. The directions are compared by their free energies at that smearing. The PAW data and the cutoff, of 627 eV, are the defaults of the DFT code.", "The remaining notes are on the crystal's structure and ground state.", "The magnetic order is undecided, since the lowest states are too close to rank with confidence.", "The gap depends on the order: in r²SCAN+U+rVV10 and on the same k-points, another state, with opposed spins and no net moment, has a gap that is 0.07 eV wider.", "The gap in r²SCAN+U+rVV10 may be too narrow, but a U on Mo or W can also open a gap in a crystal that is really a metal."]}, "run_times": {"this_property": ["r²SCAN single point (9 atoms, 75 k-points, spin-polarised): 20 s on 8 vCPUs (Intel Xeon).", "NumPy and SciPy, dipolar sum over the spin density: 13 s on 8 vCPUs (Intel Xeon).", "r²SCAN single point with force-theorem magnetic anisotropy, continued from the converged state (9 atoms, 75 k-points, 600-point k-mesh for the non-self-consistent bands, spin-polarised): 70 s on 8 vCPUs (Intel Xeon).", "r²SCAN+SOC single point, 2 runs (9 atoms, 600 k-points, non-collinear): 95 s to 2.3 min each on 8 vCPUs (Intel Xeon).", "Together these used 45 vCPU-minutes."]}}